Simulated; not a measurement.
{"formula": "KMnF3", "space_group": "Pnma", "property": "magnetic ordering temperature, exchange couplings and magnons", "method": {"name": "r²SCAN+U (U = 1.7 eV on Mn) fit to collinear orders' energies, with a classical Monte Carlo", "program": "The DFT code and UppASD 6.0.2", "known_error": "On oxides and fluorides with a U it was mostly too low, and came within a quarter of the measured ordering temperature for 7 of 9 in our first test but only 1 of 11 in a second, where it gave 0.1 to 2 times the measured one, and it was far too high for a ferromagnetic iodide."}, "notes": ["The couplings are from the energies of collinear orders, with the relaxed crystal held. 15 runs were made, in cells of up to 40 atoms. The k-meshes have 16 to 36 points.", "The magnons are from linear spin-wave theory without anisotropy.", "The Curie–Weiss temperature is much rougher than an ordering temperature, and can have the wrong sign where couplings compete.", "A coupling's neighbours are the number of such pairs that an atom of its first site has, on average.", "With the same couplings, quantum spins S would have mean-field and Curie–Weiss temperatures (S + 1)/S times as large as these classical ones.", "With a U the couplings and magnons may still be too strong. Classical spins order too low, which can hide that in the temperature.", "The remaining notes are on the crystal's structure and ground state.", "In our tests on five chlorides and bromides, the gap in r²SCAN with a U was up to 1.5 eV too narrow. We have tested no fluoride, whose gap may be several eV too narrow.", "r²SCAN+U can choose the wrong magnetic order, or give one to a crystal that really has none."], "structure": {"cell": {"a": 5.906, "b": 8.368, "c": 5.929}, "sites": [["K", "4c", 0.0136, 0.25, 0.4979], ["Mn", "4a", 0, 0, 0], ["F", "4c", 0.4954, 0.25, 0.5436], ["F", "8d", 0.2277, 0.5224, 0.7277]], "relaxed_in": "r²SCAN+U (U = 1.7 eV on Mn)", "starting_structure": "a calculated one from the Materials Project"}, "values": {"neel_temperature_K": 79, "mean_field_temperature_K": 112, "curie_weiss_temperature_K": -120, "model_keeps_the_order": true, "magnon_bandwidth_meV": 12, "fastest_magnon_speed_km_per_s": 4.3, "mean_spins_with_what_they_induce_μB": {"Mn": 5.0}, "chief_couplings": [{"pair": "Mn–Mn", "distance_Å": 4.18, "neighbours": 2, "spins": "opposed", "J_meV": -5.01}, {"pair": "Mn–Mn", "distance_Å": 4.18, "neighbours": 4, "spins": "opposed", "J_meV": -5.0}, {"pair": "Mn–Mn", "distance_Å": 5.92, "neighbours": 12, "spins": "parallel", "J_meV": -0.09}]}, "measured": ["The measured magnetic order is antiferromagnetic, in a G-type pattern (quoted by Bernal et al., arXiv:2006.12891, 2020).", "A real order can be non-collinear, or repeat over a longer distance than any of the few arrangements that are calculated.", "Measured on KMnF3 (Pm-3m): Curie-Weiss temperature -158 K.", "Measured: Néel temperature 88 K."], "ground_state": {"method": "r²SCAN+U", "program": "dft", "energy_above_hull_meV_per_atom": 0, "magnetic_order": "antiferromagnetic"}, "notes_on_the_results": {"notes": ["They are fitted to E = −Σ J e·e over pairs of unit vectors, so a positive J favours parallel spins. There are 7 couplings, out to 7.2 Å, which take in those of longer bonds. Of the couplings, 1 is too small to tell from none, and taken as none. The fit misses the energies by 0.04 meV per spin, where those energies span 30 meV per spin.", "All of one atom's couplings add up to: Mn +29.0 meV. In such a sum each counts as positive where it favours this order. In the model, parallel spins lie 30 meV per spin above this order, with the structure held.", "In the model this order is stable against every small turn, so no spiral, canting or other order lies lower."]}, "run_times": {"this_property": ["r²SCAN+U single point, 4 runs (20 atoms, 36 k-points, spin-polarised): 21 to 23 s each on 4 vCPUs (AMD EPYC), summing to 88 s.", "r²SCAN+U single point, 11 runs (40 atoms, spin-polarised): from 13 s (3×3×3 k-mesh) to 18 s (16 k-points) on 16 vCPUs (AMD EPYC), summing to 2.6 min.", "UppASD, classical Heisenberg Monte Carlo temperature scan with the model's ground state and spin waves (4 spins and 36 couplings per cell, supercells of some thousands of spins): 25 s on 16 vCPUs (AMD EPYC).", "Together these used 55 vCPU-minutes."]}}